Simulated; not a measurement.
{"formula": "In8SbAs7", "space_group": "F-43m", "property": "phonon spectrum", "method": {"name": "harmonic phonons by finite displacements in r²SCAN+rVV10", "program": "The DFT code for the forces and phonopy 4.13 for the interpolation, with our own scripts for the force constants and sums", "known_error": "In our tests on crystals that r²SCAN makes metals without moments, the entropy at 298 K was typically 2% from the measured one and at worst 13% too low (13 crystals), the highest optical frequency at Γ, without any longitudinal shift, typically 4% and at worst 14% (14), and the zone's boundary wasn't tested."}, "notes": ["The force constants are from frozen waves at 3 distinct wavevectors, on a superlattice that is at least 17 Å across.", "The electrons are smeared by 0.15 eV, which weakens any anomaly that comes from the Fermi surface.", "The sums over the modes are given whether or not the crystal survives to each temperature, and leave out anharmonicity, thermal expansion and the electrons' part.", "The k-points can move a metal's low modes far: in our tests a denser mesh raised one by half in one metal, and made a large imaginary one real in another.", "An instability that the Fermi surface causes between the calculated wavevectors could be missed, as could a weak one to a uniform strain.", "The Debye temperature is that of a Debye spectrum with the same mean frequency, and can lie far from the usual one, which rests on the sound waves.", "The dispersion's lines are in the reciprocal axes of the conventional cell, and run from Γ up to the wave that doubles the primitive cell. A point with * is interpolated, which is least sure for the lowest branches, and can make a real mode imaginary.", "The values leave out spin–orbit coupling."], "caution": "Some of these results are doubtful; see the notes after them.", "structure": {"cell": {"a": 12.278}, "sites": [["In", "16e", 0.1295, 0.1295, 0.1295], ["In", "16e", 0.6247, 0.6247, 0.6247], ["Sb", "4a", 0, 0, 0], ["As", "4b", 0.5, 0.5, 0.5], ["As", "24g", 0.5005, 0.25, 0.25]], "relaxed_in": "r²SCAN+rVV10", "starting_structure": "an ordered model of a disordered alloy, made by putting other elements into a structure from the Materials Project or the Crystallography Open Database and relaxing it with the learned potential PET-OMat"}, "values": {"has_imaginary_modes": false, "highest_frequency_cm-1": 226, "optical_frequencies_at_gamma_cm-1": [38, 38, 38, 40, 40, 40, 41, 41, 50, 50, 50, 51, 51, 51, 148, 148, 148, 152, 165, 165, 170, 185, 185, 185, 198, 198, 198, 205, 205, 205, 205, 206, 206, 206, 208, 208, 208, 210, 210, 212, 212, 212, 216, 216, 216], "frequencies_at_zone_boundary_cm-1": {"L": [33, 33, 36, 36, 47, 48, 48, 52, 52, 52, 65, 67, 67, 70, 70, 71, 96, 98, 135, 135, 137, 137, 137, 141, 184, 184, 187, 193, 193, 195, 202, 202, 205, 207, 207, 209, 209, 211, 212, 212, 215, 218, 218, 219, 220, 223, 223, 225], "X": [43, 43, 48, 48, 48, 50, 50, 50, 62, 62, 68, 69, 69, 70, 75, 76, 99, 101, 120, 121, 121, 125, 145, 148, 174, 174, 190, 191, 191, 197, 202, 202, 205, 205, 205, 206, 209, 210, 210, 216, 220, 220, 221, 221, 222, 224, 224, 226]}, "dispersion_cm-1": {"(ζ, 0, 0)": {"ζ = 0": [0, 0, 0, 38, 38, 38, 40, 40, 40, 41, 41, 50, 50, 50, 51, 51, 51, 148, 148, 148, 152, 165, 165, 170, 185, 185, 185, 198, 198, 198, 205, 205, 205, 205, 206, 206, 206, 208, 208, 208, 211, 211, 212, 212, 212, 216, 216, 216], "ζ = 1/2*": [28, 28, 42, 42, 45, 45, 51, 51, 51, 53, 53, 54, 56, 58, 58, 63, 63, 134, 135, 135, 139, 142, 156, 159, 179, 179, 190, 194, 194, 199, 204, 204, 205, 206, 206, 206, 210, 211, 211, 212, 216, 216, 216, 216, 216, 220, 221, 221], "ζ = 1": [43, 43, 48, 48, 48, 50, 50, 50, 62, 62, 68, 69, 69, 70, 75, 76, 99, 101, 120, 121, 121, 125, 145, 148, 174, 174, 190, 191, 191, 197, 202, 202, 205, 205, 205, 206, 209, 210, 210, 216, 220, 220, 221, 221, 222, 224, 224, 226]}, "(ζ, ζ, 0)": {"ζ = 0": [0, 0, 0, 38, 38, 38, 40, 40, 40, 41, 41, 50, 50, 50, 51, 51, 51, 148, 148, 148, 152, 165, 165, 170, 185, 185, 185, 198, 198, 198, 205, 205, 205, 205, 206, 206, 206, 208, 208, 208, 211, 211, 212, 212, 212, 216, 216, 216], "ζ = 1/2*": [27, 42, 44, 44, 51, 52, 53, 54, 54, 56, 57, 63, 63, 64, 67, 68, 75, 118, 121, 136, 137, 137, 140, 151, 178, 183, 186, 191, 193, 202, 202, 204, 205, 206, 207, 207, 210, 211, 211, 215, 216, 217, 217, 218, 219, 222, 223, 224], "ζ = 1": [43, 43, 48, 48, 48, 50, 50, 50, 62, 62, 68, 69, 69, 70, 75, 76, 99, 101, 120, 121, 121, 125, 145, 148, 174, 174, 190, 191, 191, 197, 202, 202, 205, 205, 205, 206, 209, 210, 210, 216, 220, 220, 221, 221, 222, 224, 224, 226]}, "(ζ, ζ, ζ)": {"ζ = 0": [0, 0, 0, 38, 38, 38, 40, 40, 40, 41, 41, 50, 50, 50, 51, 51, 51, 148, 148, 148, 152, 165, 165, 170, 185, 185, 185, 198, 198, 198, 205, 205, 205, 205, 206, 206, 206, 208, 208, 208, 211, 211, 212, 212, 212, 216, 216, 216], "ζ = 1/4*": [20, 20, 39, 39, 43, 43, 43, 50, 52, 52, 52, 53, 55, 55, 59, 59, 61, 132, 140, 140, 144, 153, 153, 156, 185, 185, 187, 195, 195, 197, 203, 203, 205, 207, 207, 207, 209, 209, 212, 212, 213, 214, 214, 215, 215, 219, 220, 220], "ζ = 1/2": [33, 33, 36, 36, 47, 48, 48, 52, 52, 52, 65, 67, 67, 70, 70, 71, 96, 98, 135, 135, 137, 137, 137, 141, 184, 184, 187, 193, 193, 195, 202, 202, 205, 207, 207, 209, 209, 211, 212, 212, 215, 218, 218, 219, 220, 223, 223, 225]}}, "density_of_states": {"bin_width_cm-1": 20, "percent_of_modes": [0, 3, 20, 11, 1, 2, 7, 5, 3, 9, 31, 7]}, "mean_frequency_cm-1": 142, "mean_frequency_by_element_cm-1": {"In": 119, "Sb": 134, "As": 170}, "debye_temperature_of_the_mean_frequency_K": 273, "widest_gap_cm-1": 0, "zero_point_energy_meV_per_atom": 26.5, "vibrational_free_energy_meV_per_atom": {"50 K": 25, "100 K": 19, "200 K": -5, "298 K": -40, "600 K": -192, "1000 K": -454}, "vibrational_entropy_J_per_K_mol_atoms": {"50 K": 6.6, "100 K": 15.9, "200 K": 29.9, "298 K": 39.2, "600 K": 56.2, "1000 K": 68.8}, "isochoric_heat_capacity_J_per_K_mol_atoms": {"50 K": 9.6, "100 K": 17.3, "200 K": 22.5, "298 K": 23.8, "600 K": 24.6, "1000 K": 24.8}, "isochoric_specific_heat_at_298_K_J_per_g_K": 0.243, "mean_on_site_force_constant_N_per_m": {"In": 127, "Sb": 160, "As": 146}, "rms_displacement_along_one_axis_at_298_K_Å": {"In": 0.117, "Sb": 0.112, "As": 0.108}, "rms_displacement_along_one_axis_at_0_K_Å": {"In": 0.042, "Sb": 0.04, "As": 0.043}}, "ground_state": {"method": "r²SCAN+rVV10", "program": "dft", "energy_above_hull_meV_per_atom": 12, "magnetic_order": "none"}, "notes_on_the_results": {"notes": ["The zone's boundary is listed only where a wave doubles the cell. The softest mode there has 59% of its kinetic energy on In, 24% on As and 17% on Sb, and moves the atoms mostly across the wavevector.", "The spectrum has no gap wider than 6 cm⁻¹.", "It's calculated as a metal, without LO–TO splitting, so if the real crystal has a gap, the top of each band of modes may be too low.", "The remaining notes are on the crystal's structure and ground state.", "The ground state's bands, in r²SCAN+rVV10, touch or overlap only slightly, and that functional can close a real gap."]}, "run_times": {"this_property": ["r²SCAN+rVV10 single point (16 atoms, 6×6×6 k-mesh): 43 s on 4 vCPUs (AMD EPYC).", "r²SCAN+rVV10 single point, 26 runs: from 50 s (16 atoms, 6×6×6 k-mesh) to 2.6 min (32 atoms, 108 k-points) on 16 vCPUs (AMD EPYC), summing to 47 min.", "phonopy, phonon spectrum and thermal properties from given force constants (16 atoms): 2 s on 4 vCPUs (AMD EPYC).", "phonopy, phonon density of states from given force constants (16 atoms): 1 s on 4 vCPUs (AMD EPYC).", "phonopy, phonon dispersion from given force constants (16 atoms): 2 s on 4 vCPUs (AMD EPYC).", "Together these used 12 vCPU-hours."]}}